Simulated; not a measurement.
{"material": "amorphous Ti₄₀Nb₁₁Bi₈Te₄₁ oxide", "nominal_atomic_percent": {"Bi": 2.65, "Nb": 3.65, "O": 66.83, "Te": 13.6, "Ti": 13.27}, "how_its_cells_were_made": "The learned potential PET-MAD-S 1.6 cooled 6 melts of about 98 atoms (starting temperature 3000 to 3500 K) at 66 to 76 K/ps, with its pressure corrected to DFT's, to 45% of their starting temperature, and then to 300 K in a few ps. VASP, in r²SCAN+rVV10 without spin, then relaxed each glass's atoms and volume at 0 K. Springs kept the hot anions from pairing. So fast a quench leaves more disorder than a real glass has, and the composition may really crystallise or unmix.", "cell": "Number 6 of 6. One cell's values scatter about the glass's.", "atoms_in_the_cell": {"Bi": 3, "Nb": 3, "O": 64, "Te": 13, "Ti": 13}, "structure": {"method": "A learned potential's quench, last relaxed in r²SCAN+rVV10 by our DFT code.", "cubic_cell_side_angstrom": 11.086, "positions_angstrom": {"Bi": [[4.03, 5.29, 0.22], [9.44, 8.67, 10.04], [1.55, 7.53, 1.36]], "Nb": [[9.72, 8.34, 4.0], [10.18, 0.87, 0.37], [8.6, 1.7, 8.27]], "O": [[5.45, 3.5, 1.72], [0.8, 4.17, 6.63], [4.74, 9.78, 10.72], [2.84, 6.96, 10.4], [0.19, 2.17, 4.46], [8.08, 3.63, 8.36], [0.4, 7.97, 10.73], [3.1, 3.26, 3.36], [7.29, 1.22, 0.94], [5.77, 7.04, 10.91], [8.93, 8.72, 7.46], [6.63, 9.98, 1.33], [4.7, 0.61, 5.92], [3.33, 3.54, 9.73], [8.48, 3.38, 1.79], [7.48, 1.62, 6.61], [9.97, 6.17, 6.69], [5.23, 7.11, 4.83], [8.87, 6.7, 3.76], [4.13, 5.72, 2.45], [0.6, 0.13, 10.92], [0.9, 6.12, 8.57], [4.27, 4.56, 5.25], [10.57, 4.73, 0.16], [4.98, 3.14, 7.55], [2.5, 7.84, 7.28], [2.56, 2.4, 6.27], [0.28, 9.0, 8.33], [6.42, 7.58, 2.64], [7.84, 8.23, 5.36], [5.28, 9.91, 7.85], [0.81, 0.31, 6.66], [7.25, 0.79, 9.28], [3.58, 0.9, 8.5], [8.61, 6.21, 8.9], [6.92, 9.19, 9.96], [4.17, 0.77, 2.75], [5.76, 2.4, 4.33], [5.04, 9.71, 4.23], [1.99, 4.84, 0.95], [5.01, 1.18, 10.73], [9.32, 11.05, 7.67], [9.52, 10.12, 5.28], [2.7, 8.22, 4.48], [2.61, 2.22, 0.88], [0.05, 8.05, 2.89], [2.58, 9.46, 9.33], [6.57, 7.51, 7.89], [10.46, 4.42, 2.97], [7.74, 4.72, 11.07], [8.76, 9.36, 2.82], [10.21, 2.36, 7.3], [7.12, 0.21, 3.85], [8.59, 2.76, 4.45], [0.21, 8.49, 5.6], [9.07, 10.43, 0.26], [7.38, 5.78, 6.04], [8.51, 7.6, 0.57], [9.56, 0.91, 2.36], [6.56, 4.87, 3.73], [0.1, 2.43, 1.43], [2.45, 9.47, 1.21], [6.08, 3.33, 10.09], [9.59, 1.9, 10.01]], "Te": [[7.06, 3.14, 5.49], [2.96, 10.55, 10.82], [7.93, 9.94, 6.33], [1.69, 7.25, 5.72], [4.53, 8.1, 3.41], [2.48, 1.67, 2.68], [1.09, 3.45, 0.09], [7.1, 4.97, 9.29], [9.33, 5.11, 1.56], [3.68, 10.69, 7.17], [5.37, 8.32, 9.15], [3.43, 3.99, 6.81], [10.69, 4.91, 7.9]], "Ti": [[4.57, 2.38, 9.31], [5.31, 0.47, 4.18], [8.21, 6.96, 7.13], [9.96, 2.65, 3.25], [7.96, 10.93, 2.31], [10.82, 9.97, 6.96], [7.0, 6.5, 4.39], [6.85, 8.11, 0.89], [0.62, 2.18, 6.23], [6.36, 11.07, 10.76], [4.74, 4.29, 3.37], [6.85, 3.03, 0.76], [1.63, 7.75, 9.18]]}}, "density": {"method": "The volume that VASP's r²SCAN+rVV10 gave after the learned potential's quench.", "known_error": "It was 4% from the measured density (root mean square) in 45 oxide glasses and dense films.", "g_per_cm3": 5.13}, "thermal_conductivity": {"method": "Calculated by the harmonic theory of Allen and Feldman, in r²SCAN+rVV10 without spin, by our plane-wave PAW DFT code. That relaxed the cell's atoms again at its volume, to 0.003 eV/Å, and found its force constants by perturbation theory, at 500 eV and Γ. They were interpolated to 4×4×4 wavevectors, with the long-ranged forces of the Born charges. A mode's diffusivity sums its couplings to the others by the heat flux, and we gave that sum's delta function a Gaussian's standard deviation of 1.1 meV, which is four spacings of the lower half of the modes. The modes have Bose–Einstein statistics, and the structure is frozen at every temperature. Anharmonicity, the long free paths of sound waves, any electrons' heat and a film's interfaces are left out.", "known_error": "It usually reads low, and it failed its check on films. For about 55 bulk oxide glasses at room temperature, it gave a median 0.8 of the measured value, and 0.65 to 1.1 for eight in ten. About a quarter of those were measured as diffusivities, which we multiplied by our own heat capacities. For 19 oxide and nitride films the median was 0.8 too, but that range was 0.5 to 1.6, and it predicted the changes between one laboratory's films no better than assuming none. In–Zn and In–Ga–Zn oxides read 0.45 to 0.75, and no oxide of Hf or Zr could be checked. Other temperatures are nearly unchecked, and the cold values can be much lower still, as Si₃N₄'s was at 100 K.", "at_300_k_w_per_m_k": 0.671, "along_x_y_and_z_at_300_k_w_per_m_k": [0.641, 0.702, 0.669], "by_temperature_w_per_m_k": {"100 K": 0.343, "150 K": 0.466, "200 K": 0.556, "250 K": 0.622, "300 K": 0.671, "400 K": 0.733, "500 K": 0.77, "600 K": 0.792}}, "dielectric_response": {"method": "Perturbation theory in r²SCAN+rVV10 by our DFT code, on a shifted 2×2×2 mesh, with the ions' part from the harmonic modes at Γ. One soft mode can dominate that part in a cell.", "known_error": "These weren't themselves checked against measurements. In 356 oxide cells both constants were a median 2% above those of a method in VASP, whose static constant erred by about 25% against measured oxides. That one was 1.6 to 1.8 times too high for five of nine films with much La or Zr, and only 0.4 to 0.6 of the four highest measured constants, those of Nb₂O₅, SrTa₂O₆, LaLuO₃ and a bismuth borate.", "electronic_dielectric_constant": 4.97, "static_dielectric_constant": 24.1, "mean_born_charges_e": {"Bi": 4.64, "Nb": 6.31, "O": -2.49, "Te": 4.42, "Ti": 5.33}}, "run_times": ["r²SCAN+rVV10 relaxation, perturbation theory with a field and Allen–Feldman sums in our DFT code (96 atoms): 652 s on 16 vCPUs (AMD EPYC)."]}